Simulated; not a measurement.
{"formula": "CaCdSn2Se4", "space_group": "P2/m", "property": "point defect", "of": {"defect": "interstitial H"}, "method": {"name": "HSE06 supercell at one k-point, with the atoms held where r²SCAN+rVV10 left them after a search in PBEsol, and corrected for its size", "program": "VASP 6.6.1, with our DFT code for the band gap and the permittivities, and pydefect 0.10.1 for the correction", "known_error": "Hydrogen's levels were 0.09 eV from measured ones on average in eight semiconductors; those tests had no host whose gap r²SCAN closes."}, "notes": ["Charges from +1 to −1 were calculated, in a supercell of 48 atoms whose images lie 11.0 Å apart. There, at one mean-value k-point, away from Γ, VASP relaxed 13 defect structures with PBEsol, and then, with r²SCAN+rVV10, the best at each charge that the defect held. A relaxation stops, often at its first step in the second functional, once it is predicted to gain under 4 meV more in the first or 8 meV in the second, and that gain is counted. One that runs out of steps may have up to 50 meV left. The size correction (after Kumagai and Oba) uses a static permittivity of 91 to 124 by axis, from our DFT code's perturbation theory with r²SCAN. That functional gives this crystal next to no gap, so the permittivity is a rough one, from a coarse k-mesh that avoids the points of high symmetry, and with the response to a field in HSE06.", "A shallow level's depth isn't the hybrid's own, since the model takes its mass and permittivity from the study in r²SCAN.", "The values leave out spin–orbit coupling."], "caution": "Some of these results are doubtful; see the notes after them.", "values": {"host_band_gap_eV": 0.27, "stable_charges": [1, 0], "transition_levels": [{"charges": "+1/0", "above_valence_band_eV": 0.27, "below_conduction_band_eV": 0.0, "kind": "shallow donor"}]}, "structure": {"cell": {"a": 7.232, "b": 4.174, "c": 7.271, "beta": 109.65}, "sites": [["Ca", "1a", 0, 0, 0], ["Cd", "1e", 0.5, 0.5, 0], ["Sn", "1f", 0, 0.5, 0.5], ["Sn", "1g", 0.5, 0, 0.5], ["Se", "2m", 0.2599, 0, 0.764], ["Se", "2n", 0.2494, 0.5, 0.2411]], "relaxed_in": "r²SCAN+rVV10", "starting_structure": "a calculated one from the Alexandria database"}, "ground_state": {"method": "r²SCAN+rVV10", "program": "our DFT code", "energy_above_hull_meV_per_atom": 81, "magnetic_order": "none"}, "notes_on_the_results": {"notes": ["VASP then ran HSE06 on three of the defect's structures and on the perfect cell, with the atoms held. Those are the states that were stable in r²SCAN or might become so, and the hybrid hasn't tested any other charge. The valence-band top is the perfect cell's highest level, moved by r²SCAN's step from its k-point to the true top, and the gap of 0.3 eV is HSE06's by our DFT code.", "As the Fermi level rises through the gap, the defect's charge goes from +1 to 0. (+1/0) is shallow: no deeper state of its electron was found, and a hydrogen-like model with a calculated band mass of 0.19 free-electron masses binds it by under 0.01 eV. No negative state was found to be stable in the gap (though the crossing (+1/−1) lies only 0.01 eV inside the conduction band).", "Counting from the valence-band top, the study from r²SCAN+rVV10's energies, in the same gap, has (+1/−1) at 0.17 eV.", "At a charge of +1, it has 1 Se at 1.51 Å.", "Only its likeliest places were calculated, so a lower one may have been missed. With so narrow a gap in r²SCAN the bands are far from parabolic, so the band mass is rough, and so is a shallow level's depth. Only the nearest neighbours are listed, so longer bonds may be left out.", "In r²SCAN+rVV10 the crystal's bands meet or nearly do, so its step to the valence-band top is rough.", "The remaining notes are on the crystal's structure and ground state.", "The ground state's bands, in r²SCAN+rVV10, touch or overlap only slightly, and that functional can close a real gap."]}, "run_times": {"this_property": ["Our DFT code, r²SCAN single point, 2 runs (8 atoms): 12 s (48 k-points) and 30 s (200 k-points) on 4 vCPUs (Intel Xeon).", "Our DFT code, r²SCAN single point with band energies, 2 runs (8 atoms, 120 k-points): 12 s (bands at 193 k-points) and 49 s (bands at 951 k-points) on 16 vCPUs.", "Our DFT code, r²SCAN single point with band energies, 2 runs (8 atoms): 22 s (120 k-points, bands at 10 k-points) and 24 s (96 k-points, bands at 4 k-points) on 4 vCPUs (Intel Xeon).", "Our DFT code, HSE06 single point with band energies, 2 runs (8 atoms, 80 k-points): 1.9 min (bands at 2 k-points) and 3.8 min (bands at 5 k-points) on 16 vCPUs.", "Our DFT code, r²SCAN DFPT permittivity and Born charges with their ground state (8 atoms, 48 k-points): 2.9 min on 16 vCPUs (Intel Xeon).", "Our DFT code, HSE06 DFPT permittivity and Born charges with their ground state (8 atoms, 48 k-points): 14 min on 32 vCPUs (Intel Xeon).", "Our DFT code, r²SCAN DFPT Γ-point phonons with their ground state (8 atoms, 48 k-points): 8.3 min on 16 vCPUs (Intel Xeon).", "pydefect, finite-size charge corrections, 15 runs: 1 to 3 s each on 4 vCPUs (AMD EPYC), summing to 35 s.", "Its runs, timed or not, include those on the perfect crystal, and the semilocal search for the defect's structures."]}}